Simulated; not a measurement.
{"formula": "CoFe2Br8", "space_group": "C2/m", "property": "orbital make-up of the electronic states", "method": {"name": "r²SCAN+U+rVV10 (U = 2.3 eV on Co and 2.5 eV on Fe), with Löwdin's projections of the states", "program": "our DFT code", "known_error": "In our tests on eleven compounds of Cr to Ni, VASP's U, which acts on other orbitals than our DFT code's, gave the d states 1 to 9 points more of the valence edge, in one made the lowest empty state another band's, and moved the d states' centre up by up to 0.4 eV and the anion's p down by up to 0.6 in the five where those were compared, while another choice of orbitals often changes a share by 10 to 60% of itself."}, "notes": ["Our DFT code projects the states on free atoms' orbitals, made orthogonal by Löwdin's method, and our own script averages over energy, so counts and shares are approximate.", "A shell's centre is the mean energy of the middle 80% of its filled states, over all its element's atoms, and its marks are the means around their 10% and 90% points. Its count includes its share of the bonds, so a formally empty shell has one too.", "Energies are from the valence-band top, and states are counted down to −12 eV, or −17 for Br 4p. A shell may have gaps between its marks, so its centre is a mean and needn't be a level. Weight in a distant band can pull a mark far out, and the centre too.", "The U lowers the filled states of the shell that it acts on and raises the empty ones, so these figures depend on its size.", "The shares of the highest filled and the lowest empty state are means over any states that are degenerate with them. Those within 0.3 eV can differ, since a flatter band nearby can outweigh that state.", "The rest of the states lies in shells that aren't named, such as most elements' outer s, or in no orbital, as between the atoms. Most metals' empty p shells aren't projected on, so their neighbours' counts and shares take in part of that weight.", "These states are calculated without spin–orbit coupling, which would split Br 4p.", "The remaining notes are on the crystal's structure and ground state.", "In our tests on five chlorides and bromides, the gap in r²SCAN with a U was up to 1.5 eV too narrow.", "r²SCAN+U+rVV10 can choose the wrong magnetic order, or give one to a crystal that really has none."], "caution": "The crystal's structure or ground state is in some doubt; see the notes after the results.", "values": {"filled_shells": {"Co 3d": {"electrons_per_atom": 7.3, "centre_eV": -3.47, "lower_mark_eV": -5.0, "upper_mark_eV": -1.1}, "Fe 3d": {"electrons_per_atom": 5.9, "centre_eV": -5.47, "lower_mark_eV": -6.3, "upper_mark_eV": -1.5}, "Br 4p": {"electrons_per_atom": 5.5, "centre_eV": -1.64, "lower_mark_eV": -3.6, "upper_mark_eV": -0.3}}, "shares_within_0.3_eV_of_the_valence_band_top_percent": {"Br 4p": 94, "Fe 3d": 3, "Co 3d": 3, "the rest": 1}, "shares_within_0.3_eV_of_the_conduction_band_bottom_percent": {"Fe 3d": 75, "Br 4p": 21, "Co 3d": 1, "the rest": 3}, "shares_of_the_highest_filled_state_percent": {"Br 4p": 93, "Fe 3d": 4, "Co 3d": 3}, "shares_of_the_lowest_empty_state_percent": {"Fe 3d": 77, "Br 4p": 18, "Co 3d": 1, "the rest": 4}}, "structure": {"cell": {"a": 13.23, "b": 7.845, "c": 6.278, "beta": 87.6}, "sites": [["Co", "2a", 0, 0, 0], ["Fe", "4i", 0.1728, 0, 0.3805], ["Br", "4i", 0.168, 0, 0.7578], ["Br", "4i", 0.3402, 0, 0.2697], ["Br", "8j", 0.0814, 0.2313, 0.2336]], "relaxed_in": "r²SCAN+U+rVV10 (U = 2.3 eV on Co and 2.5 eV on Fe)", "starting_structure": "a calculated one from the Open Quantum Materials Database"}, "ground_state": {"method": "r²SCAN+U+rVV10", "program": "our DFT code", "energy_above_hull_meV_per_atom": 52, "magnetic_order": "antiferromagnetic"}, "notes_on_the_results": {"notes": ["The remaining notes are on the crystal's structure and ground state.", "The crystal's relaxation moved far from the starting structure.", "The electrons with a U may settle in several states, and this is the lowest that a search found in this cell."]}, "run_times": {"this_property": ["Our DFT code, r²SCAN+U+rVV10 single point with density of states (22 atoms, 4×4×4 k-mesh, 9×9×9 k-mesh for the density of states, spin-polarised): 89 s on 16 vCPUs (AMD EPYC)."]}}